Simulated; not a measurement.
{"formula": "Cs3Bi2P3S12", "space_group": "P2_1/c", "property": "Bader charges", "method": {"name": "r²SCAN+rVV10, with Bader's analysis of the density", "program": "our DFT code", "known_error": "In our tests on over 100 crystals, our DFT code's and VASP's mean charges of an element differed by 0.01 e in the median, and by about 0.3 e at most, in perchlorates, where our DFT code's match a calculation with all the electrons."}, "notes": ["Sites are numbered by element in the order of the structure's list, and are given only where an element's atoms differ by 0.05 e or more.", "A Bader charge is not an oxidation state: in a salt it's usually smaller, and in an alloy it also counts how the atoms share the space.", "Our own script averages the atoms' charges, and gives any maximum of the density on a bond between two like atoms of a non-metal or metalloid to those atoms.", "The values leave out spin–orbit coupling.", "The remaining notes are on the crystal's structure and ground state.", "Without spin–orbit coupling, the gap in r²SCAN+rVV10 of a compound of Pb, Bi or Po can be far wider than the real one, as it is in PbTe and Bi₂Te₃.", "With spin–orbit coupling a gap in r²SCAN+rVV10 is usually too narrow, so it needn't be nearer the real one than the gap without."], "caution": "The crystal's structure or ground state is in some doubt; see the notes after the results.", "values": {"mean_charges_e": {"Cs": 0.84, "Bi": 1.42, "P": 1.63, "S": -0.85}, "charges_of_unlike_sites_e": {"S1": -0.87, "S2": -0.86, "S3": -0.87, "S4": -0.78, "S5": -0.97, "S6": -0.83, "S7": -0.8, "S8": -0.85, "S9": -0.87, "S10": -0.91, "S11": -0.8, "S12": -0.81}, "mean_basin_volumes_Å3": {"Cs": 37.8, "Bi": 21.9, "P": 10.0, "S": 31.3}}, "structure": {"cell": {"a": 17.996, "b": 6.786, "c": 18.664, "beta": 97.58}, "sites": [["Cs", "4e", 0.1036, 0.2356, 0.4909], ["Cs", "4e", 0.2349, 0.7155, 0.6325], ["Cs", "4e", 0.376, 0.2505, 0.3103], ["Bi", "4e", 0.07, 0.7006, 0.292], ["Bi", "4e", 0.4018, 0.6861, 0.5083], ["P", "4e", 0.1209, 0.2087, 0.6977], ["P", "4e", 0.2211, 0.7439, 0.9212], ["P", "4e", 0.4625, 0.2561, 0.1075], ["S", "4e", 0.0565, 0.5238, 0.1523], ["S", "4e", 0.0646, 0.0343, 0.1657], ["S", "4e", 0.1101, 0.7384, 0.4398], ["S", "4e", 0.1168, 0.1734, 0.8078], ["S", "4e", 0.2229, 0.2133, 0.6685], ["S", "4e", 0.2181, 0.687, 0.8128], ["S", "4e", 0.2709, 0.0073, 0.9522], ["S", "4e", 0.2779, 0.5285, 0.9791], ["S", "4e", 0.4194, 0.0112, 0.1496], ["S", "4e", 0.4239, -0.0115, 0.6413], ["S", "4e", 0.4217, 0.7487, 0.3684], ["S", "4e", 0.441, 0.2276, 0.9948]], "relaxed_in": "r²SCAN+rVV10", "starting_structure": "a calculated one from the Materials Project"}, "ground_state": {"method": "r²SCAN+rVV10", "program": "our DFT code", "energy_above_hull_meV_per_atom": 0, "magnetic_order": "none"}, "notes_on_the_results": {"notes": ["The remaining notes are on the crystal's structure and ground state.", "The ground state's band edges weren't searched for again with spin–orbit coupling, so its gap with that may be too wide."]}, "run_times": {"this_property": ["Our DFT code, r²SCAN+rVV10 single point with Bader charges (80 atoms, 20 k-points): 2.3 min on 16 vCPUs (Intel Xeon)."]}}